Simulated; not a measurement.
{"formula": "CaI2·8H2O", "space_group": "P-1", "property": "relaxed structure and formation energy", "method": {"name": "r²SCAN+rVV10", "program": "dft", "known_error": "On molecular and organic crystals with hydrogen in our tests, none with a Hubbard U, it put 14 formation energies 0.1 eV per atom below their measured enthalpies, and made volumes 5% too small, on average. Its competing phases and elements may have used any of our builds. Put on one zero, their energies agreed within 0.13 meV per atom in nine of ten, but about one magnetic run in fifty ended in another state."}, "notes": ["The values with spin–orbit coupling rest on a further run, with no atom moved. All the others leave it out.", "The hull is built from a list of measured and predicted phases of these elements, in the same method. Most of those were relaxed by a learned potential and then loosely by DFT, which in a few left the potential's cell as it was.", "The formation energy leaves out zero-point energy, which matters with so much hydrogen.", "The cohesive energy is relative to free atoms, and not to free molecules.", "A label such as O1 counts that element's sites, in the structure's order.", "The formation energy is relative to fcc Ca, O₂ molecules, H₂ molecules and solid I₂.", "In a crystal of molecules, the gap in r²SCAN+rVV10 was typically 35 to 45% narrower than by G₀W₀ in our tests.", "With spin–orbit coupling a gap in r²SCAN+rVV10 is usually too narrow, so it needn't be nearer the real one than the gap without."], "caution": "Some of these results are doubtful; see the notes after them.", "structure": {"cell": {"a": 7.078, "b": 8.131, "c": 10.747, "alpha": 83.26, "beta": 83.25, "gamma": 78.21}, "sites": [["Ca", "2i", 0.053, 0.3793, 0.3313], ["O", "2i", -0.0224, 0.3143, 0.7225], ["O", "2i", 0.0439, 0.1142, 0.2474], ["O", "2i", 0.0819, 0.1686, 0.502], ["O", "2i", 0.1388, 0.4242, 0.1098], ["O", "2i", 0.199, 0.5009, 0.4992], ["O", "2i", 0.2573, 0.5627, 0.753], ["O", "2i", 0.2174, 0.2396, 0.9036], ["O", "2i", 0.4075, 0.279, 0.3023], ["H", "2i", 0.0177, 0.8916, 0.8277], ["H", "2i", 0.0612, 0.1969, 0.5892], ["H", "2i", 0.0636, 0.2805, 0.7917], ["H", "2i", 0.1424, 0.7226, 0.2452], ["H", "2i", 0.1562, 0.023, 0.2486], ["H", "2i", 0.1709, 0.5309, 0.0724], ["H", "2i", 0.149, 0.0523, 0.5019], ["H", "2i", 0.1676, 0.3506, 0.0413], ["H", "2i", 0.2495, 0.1183, 0.9285], ["H", "2i", 0.2714, 0.589, 0.4631], ["H", "2i", 0.2433, 0.6099, 0.8336], ["H", "2i", 0.296, 0.4103, 0.536], ["H", "2i", 0.3771, 0.5935, 0.7124], ["H", "2i", 0.3355, 0.2666, 0.8575], ["H", "2i", 0.4506, 0.2408, 0.2191], ["H", "2i", 0.4535, 0.1833, 0.3616], ["I", "2i", 0.2995, 0.808, 0.9904], ["I", "2i", 0.4418, 0.8218, 0.3765]], "relaxed_in": "r²SCAN+rVV10", "before_relaxation": {"source": "a calculated one from the Materials Project", "space_group": "P-1", "cell": {"a": 7.709, "b": 8.771, "c": 10.75, "alpha": 87.02, "beta": 84.23, "gamma": 71.9}, "sites": [["Ca", "2i", 0.0628, 0.3833, 0.3209], ["O", "2i", 0.0032, 0.3129, 0.7242], ["O", "2i", 0.0631, 0.136, 0.2315], ["O", "2i", 0.1086, 0.1911, 0.4911], ["O", "2i", 0.1568, 0.4143, 0.1013], ["O", "2i", 0.1896, 0.5018, 0.496], ["O", "2i", 0.2358, 0.5386, 0.7607], ["O", "2i", 0.2425, 0.2001, 0.9025], ["O", "2i", 0.3951, 0.2691, 0.2973], ["H", "2i", 0.0103, 0.8719, 0.8361], ["H", "2i", 0.0859, 0.216, 0.5814], ["H", "2i", 0.0886, 0.2732, 0.7915], ["H", "2i", 0.1084, 0.7141, 0.2459], ["H", "2i", 0.1621, 0.0346, 0.2349], ["H", "2i", 0.1704, 0.5136, 0.0621], ["H", "2i", 0.1836, 0.0793, 0.4825], ["H", "2i", 0.1926, 0.334, 0.0348], ["H", "2i", 0.2445, 0.09, 0.9292], ["H", "2i", 0.2477, 0.5852, 0.4667], ["H", "2i", 0.2593, 0.5976, 0.8295], ["H", "2i", 0.2929, 0.4124, 0.5245], ["H", "2i", 0.354, 0.4626, 0.7303], ["H", "2i", 0.3666, 0.189, 0.8631], ["H", "2i", 0.4727, 0.2572, 0.218], ["H", "2i", 0.4766, 0.2334, 0.3645], ["I", "2i", 0.2781, 0.7935, 0.9864], ["I", "2i", 0.4143, 0.7834, 0.3897]]}}, "values": {"formation_energy_eV_per_atom": -1.182, "energy_above_hull_meV_per_atom": 0, "cohesive_energy_eV_per_atom": 3.6, "band_gap_eV": 4.28, "gap_is_direct": true, "least_direct_gap_eV": 4.28, "density_g_per_cm3": 2.43, "volume_Å3_per_atom": 11.08, "magnetic_order": "none", "formation_energy_with_spin_orbit_eV_per_atom": -1.18, "band_gap_with_spin_orbit_eV": 4.09, "least_direct_gap_with_spin_orbit_eV": 4.09, "dimensions_of_bonding": 0, "is_polar": false, "nearest_neighbours_Å": {"O–H": 0.97, "Ca–O": 2.36, "H–I": 2.48}, "neighbours": {"Ca": "8 O at 2.36 to 2.56 Å", "O1, O2, O3, O4, O6 and O8": "2 H at 0.97 to 0.99 Å (103 to 108° apart) and 1 Ca at 2.36 to 2.47 Å", "O5": "2 H at 0.98 Å (105° apart) and 2 Ca at 2.53 and 2.56 Å (Ca–O–Ca 113°)", "O7": "2 H at 0.97 and 0.98 Å (105° apart)", "H1, H5, H6, H11, H12 and H15": "1 O at 0.97 to 0.98 Å, facing 1 I at 2.54 to 2.74 Å (O–H···I 149 to 178°)", "H2, H8 and H13": "1 O at 0.97 to 0.98 Å, facing 1 O at 1.79 to 1.99 Å (O–H···O 153 to 173°)", "H3": "1 O at 0.99 Å, facing 1 O at 1.68 Å (O–H···O 175°)", "H4, H14 and H16": "1 O at 0.97 Å, facing 1 I at 2.89 to 2.94 Å (O–H···I 131 to 135°)", "H7": "1 O at 0.97 Å, facing 1 O at 2.67 Å (O–H···O 114°)", "H9 and H10": "1 O at 0.98 Å, facing 1 I at 2.48 to 2.50 Å (O–H···I 175 to 177°)", "I1": "1 H at 2.50 Å", "I2": "2 H at 2.48 and 2.54 Å (75° apart)"}, "lowest_mixture_of_other_formulas": [{"formula": "CaI2·6H2O", "space_group": "P321", "share_of_atoms": 0.778, "formation_energy_eV_per_atom": -1.213, "structure_is_by_analogy": true}, {"formula": "H2O", "space_group": "R-3", "share_of_atoms": 0.222, "formation_energy_eV_per_atom": -1.067, "structure_is_from": "the Materials Project"}], "energy_above_that_mixture_meV_per_atom": -1}, "measured": ["Measured on CaI2(H2O)8 (phase not stated): formation enthalpy -700.2 kcal/mol (298 K)."], "notes_on_the_results": {"notes": ["DFT reaches this structure both by itself and after a learned potential has taken the relaxation's first steps. No distortion of lower symmetry was looked for, except any that an order of spins or orbitals brings, so the crystal may be unstable against one.", "The crystal's relaxation moved far from the starting structure.", "Through its 8 O, Ca shares an edge with 1 Ca. That count leaves out I.", "The strongest bonds, judged by their lengths, form separate Ca₂O₁₄H₂₈ and H₂O groups and single I atoms, and the shortest contact between those is O–H at 1.68 Å. Between atoms other than H it is O–O at 2.67 Å.", "No moments survive from a start with parallel spins.", "The band gap is direct, at Γ. The valence bands are as high at the zone-boundary point k = (0.5, 0, 0), to within 0.01 eV. Here k is in the reciprocal axes of the conventional cell."]}, "run_times": {"relaxation_and_ground_state": ["The learned potential PET-MAD, first guess at the structure, which DFT may not use (54 atoms): 40 s on 4 vCPUs (AMD EPYC).", "r²SCAN+rVV10 single point, 3 runs (54 atoms): from 4 s (12 k-points) to 10 s (18 k-points, spin-polarised) on 16 vCPUs (AMD EPYC), summing to 22 s.", "r²SCAN+rVV10 relaxation, 5 runs (54 atoms): from 12 s (18 k-points, 2 steps) to 38 s (72 k-points, 2 steps) on 16 vCPUs, summing to 1.9 min.", "r²SCAN+rVV10 single point with band energies, 2 runs (54 atoms, 18 k-points): 13 s (bands at 52 k-points) and 19 s (bands at 95 k-points) on 16 vCPUs (AMD EPYC).", "r²SCAN+rVV10+SOC single point with band energies, 2 runs (54 atoms, 12 k-points): 16 s (bands at 13 k-points) and 30 s (with a search for the band edges over many further k-points) on 16 vCPUs.", "Together these used 60 vCPU-minutes."]}}